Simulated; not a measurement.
{"material": "amorphous Ga₀.₉La₀.₁O₁.₀₉N₀.₂₇ on 4H-SiC", "family": "amorphous insulators on GaN and silicon carbide", "design": {"channel": "4H-SiC", "host": "Ga", "guest": "La", "share": 0.1, "nitrogen": 0.2}, "what": "one periodic stack of amorphous Ga₀.₉La₀.₁O₁.₀₉N₀.₂₇ and 4H-SiC(0001), with two interfaces", "formula": "Ga45La5C120H24N16O63Si120", "method": "Quenched from the melt with the learned potential PET-MAD, and partly relaxed in r²SCAN with the channel's inner planes held. The barriers use this stack's line-up, HSE06 edges for the channel, and dielectric-dependent PBE0 edges for the vibrating glass. The channel is two mirrored halves, whose backs are capped with hydrogen and face each other across a gap.", "check_against_measurements": {"summary": "Barriers for holes were compared with 18 photoemission values from three groups, mostly of simple oxides on GaN. A change of insulator within one group's values was 0.63 eV off, against 1.03 eV for predicting no change, but among the metal oxides alone it was hardly better than predicting no change. Barriers for electrons failed the same check (1.6 eV off, no better than no change), and oxynitrides, the interface's own dipole and the other properties are unchecked.", "properties": {"barrier for holes": {"bar": "missed, with an error in a change of 0.63 eV, where 0.5 was allowed and predicting no change gives 1.03", "least_change_taken_as_resolved": "0.65 eV"}}, "failed": {"barrier for electrons": "an error in a change of 1.63 eV, against a bar of 0.50 and 1.60 for predicting no change"}}, "known_limit": "Against 12 measured cases on GaN and SiC, ten of this method's conduction edges were within about 0.8 eV, as often high as low. MgO's was about 3 eV too low, and that of an oxide of Al and Ti 1.5 eV too high. So a change in the barrier for electrons between insulators was no better than predicting none.", "caveats": ["By our own rule, a cell is partly crystallised if its cations' strongest Bragg peak is over half a perfect crystal's. Glassy ones have 0.15 to 0.4 of it, and some lie between.", "The hybrid's gaps of these glasses can miss those of real films by about 2 eV either way. Silica's is 9.9 eV against a measured 8.9 (Afanas'ev and Stesmans, 2000), and MgO's barriers on GaN are 2.3 eV for holes and 0.1 for electrons, against a measured 1.2 and 2.8 (Supardan and colleagues, 2019)."], "quench_ps": 13.8, "partly_crystallised": false, "strongest_bragg_peak_of_the_cations": 0.285, "barriers_ev": {"electrons": -0.527, "holes": 1.405}, "r2scan_gap_at_one_k_point_ev": 1.981, "largest_force_left_ev_angstrom": 0.077, "structure_from_learned_potential": {"lattice_angstrom": [[9.228, 5.328, 0.0], [-9.228, 5.328, 0.0], [0.0, 0.0, 46.259]], "sites_fractional": [["Si", 0.9993, 0.5023, 0.5917], ["Si", 0.169, 0.8366, 0.5933], ["Si", 0.0116, 0.0121, 0.5952], ["Si", 0.1669, 0.3388, 0.5909], ["Si", 0.3334, 0.6665, 0.5928], ["Si", 0.34, 0.1708, 0.5925], ["Si", 0.4952, 0.4977, 0.5894], ["Si", 0.669, 0.8356, 0.5932], ["Si", 0.5003, 0.002, 0.5939], ["Si", 0.6711, 0.3373, 0.5932], ["Si", 0.8357, 0.6741, 0.5917], ["Si", 0.8365, 0.1719, 0.5941], ["C", 0.1675, 0.6688, 0.5791], ["C", 0.3351, 0.0016, 0.5792], ["C", 0.1721, 0.1727, 0.5794], ["C", 0.3318, 0.5026, 0.5773], ["C", 0.5022, 0.8352, 0.58], ["C", 0.5047, 0.3348, 0.5782], ["C", 0.666, 0.6688, 0.5786], ["C", 0.8383, 0.0039, 0.5812], ["C", 0.6687, 0.1686, 0.58], ["C", 0.8346, 0.5051, 0.5789], ["C", 0.0041, 0.8415, 0.5799], ["C", 0.9989, 0.3356, 0.5783], ["Si", 0.1668, 0.667, 0.5382], ["Si", 0.3336, 0.0, 0.5383], ["Si", 0.1671, 0.1669, 0.5382], ["Si", 0.3326, 0.5005, 0.5372], ["Si", 0.5004, 0.8336, 0.5385], ["Si", 0.501, 0.333, 0.5377], ["Si", 0.6666, 0.6674, 0.5378], ["Si", 0.8344, 0.0007, 0.5389], ["Si", 0.6669, 0.1669, 0.5387], ["Si", 0.8334, 0.5008, 0.538], ["Si", 0.0011, 0.8354, 0.5385], ["Si", 0.9993, 0.3335, 0.5378], ["C", 0.1667, 0.5, 0.5245], ["C", 0.3333, 0.8333, 0.5245], ["C", 0.1667, 1.0, 0.5245], ["C", 0.3333, 0.3333, 0.5245], ["C", 0.5, 0.6667, 0.5245], ["C", 0.5, 0.1667, 0.5245], ["C", 0.6667, 0.5, 0.5245], ["C", 0.8333, 0.8333, 0.5245], ["C", 0.6667, 1.0, 0.5245], ["C", 0.8333, 0.3333, 0.5245], ["C", 0.0, 0.6667, 0.5245], ["C", 0.0, 0.1667, 0.5245], ["Si", 0.1667, 0.5, 0.4836], ["Si", 0.3333, 0.8333, 0.4836], ["Si", 0.1667, 1.0, 0.4836], ["Si", 0.3333, 0.3333, 0.4836], ["Si", 0.5, 0.6667, 0.4836], ["Si", 0.5, 0.1667, 0.4836], ["Si", 0.6667, 0.5, 0.4836], ["Si", 0.8333, 0.8333, 0.4836], ["Si", 0.6667, 1.0, 0.4836], ["Si", 0.8333, 0.3333, 0.4836], ["Si", 0.0, 0.6667, 0.4836], ["Si", 0.0, 0.1667, 0.4836], ["C", 0.1667, 0.6667, 0.4699], ["C", 0.3333, 0.0, 0.4699], ["C", 0.1667, 0.1667, 0.4699], ["C", 0.3333, 0.5, 0.4699], ["C", 0.5, 0.8333, 0.4699], ["C", 0.5, 0.3333, 0.4699], ["C", 0.6667, 0.6667, 0.4699], ["C", 0.8333, 0.0, 0.4699], ["C", 0.6667, 0.1667, 0.4699], ["C", 0.8333, 0.5, 0.4699], ["C", 0.0, 0.8333, 0.4699], ["C", 0.0, 0.3333, 0.4699], ["Si", 0.1667, 0.6667, 0.4291], ["Si", 0.3333, 0.0, 0.4291], ["Si", 0.1667, 0.1667, 0.4291], ["Si", 0.3333, 0.5, 0.4291], ["Si", 0.5, 0.8333, 0.4291], ["Si", 0.5, 0.3333, 0.4291], ["Si", 0.6667, 0.6667, 0.4291], ["Si", 0.8333, 0.0, 0.4291], ["Si", 0.6667, 0.1667, 0.4291], ["Si", 0.8333, 0.5, 0.4291], ["Si", 0.0, 0.8333, 0.4291], ["Si", 0.0, 0.3333, 0.4291], ["C", 1.0, 0.5, 0.4156], ["C", 0.1667, 0.8333, 0.4156], ["C", 0.0, 0.0, 0.4156], ["C", 0.1667, 0.3333, 0.4156], ["C", 0.3333, 0.6667, 0.4156], ["C", 0.3333, 0.1667, 0.4156], ["C", 0.5, 0.5, 0.4156], ["C", 0.6667, 0.8333, 0.4156], ["C", 0.5, 1.0, 0.4156], ["C", 0.6667, 0.3333, 0.4156], ["C", 0.8333, 0.6667, 0.4156], ["C", 0.8333, 0.1667, 0.4156], ["Si", 1.0, 0.5, 0.3747], ["Si", 0.1667, 0.8333, 0.3747], ["Si", 0.0, 0.0, 0.3747], ["Si", 0.1667, 0.3333, 0.3747], ["Si", 0.3333, 0.6667, 0.3747], ["Si", 0.3333, 0.1667, 0.3747], ["Si", 0.5, 0.5, 0.3747], ["Si", 0.6667, 0.8333, 0.3747], ["Si", 0.5, 1.0, 0.3747], ["Si", 0.6667, 0.3333, 0.3747], ["Si", 0.8333, 0.6667, 0.3747], ["Si", 0.8333, 0.1667, 0.3747], ["C", 0.1667, 0.6667, 0.3611], ["C", 0.3333, 0.0, 0.3611], ["C", 0.1667, 0.1667, 0.3611], ["C", 0.3333, 0.5, 0.3611], ["C", 0.5, 0.8333, 0.3611], ["C", 0.5, 0.3333, 0.3611], ["C", 0.6667, 0.6667, 0.3611], ["C", 0.8333, 0.0, 0.3611], ["C", 0.6667, 0.1667, 0.3611], ["C", 0.8333, 0.5, 0.3611], ["C", 0.0, 0.8333, 0.3611], ["C", 0.0, 0.3333, 0.3611], ["H", 0.1667, 0.6667, 0.3379], ["H", 0.3333, 0.0, 0.3379], ["H", 0.1667, 0.1667, 0.3379], ["H", 0.3333, 0.5, 0.3379], ["H", 0.5, 0.8333, 0.3379], ["H", 0.5, 0.3333, 0.3379], ["H", 0.6667, 0.6667, 0.3379], ["H", 0.8333, 0.0, 0.3379], ["H", 0.6667, 0.1667, 0.3379], ["H", 0.8333, 0.5, 0.3379], ["H", 0.0, 0.8333, 0.3379], ["H", 0.0, 0.3333, 0.3379], ["Si", 0.9995, 0.5009, 0.9997], ["Si", 0.1633, 0.8336, 0.9988], ["Si", 0.001, 0.0045, 0.0012], ["Si", 0.1709, 0.3359, 0.001], ["Si", 0.3321, 0.6673, 0.9985], ["Si", 0.336, 0.1692, 0.0004], ["Si", 0.503, 0.5033, 0.0017], ["Si", 0.6687, 0.8346, 0.0002], ["Si", 0.5036, 0.0018, 0.9985], ["Si", 0.6668, 0.3341, 0.0014], ["Si", 0.8334, 0.6671, 0.003], ["Si", 0.8394, 0.1712, 0.999], ["C", 0.1673, 0.6691, 0.0124], ["C", 0.3337, 0.9988, 0.0121], ["C", 0.1688, 0.1686, 0.0141], ["C", 0.3355, 0.5042, 0.0134], ["C", 0.4991, 0.8333, 0.0126], ["C", 0.5011, 0.3351, 0.0146], ["C", 0.6684, 0.6694, 0.015], ["C", 0.8339, 0.003, 0.0136], ["C", 0.6692, 0.1675, 0.0127], ["C", 0.8339, 0.5, 0.0145], ["C", 0.0013, 0.8361, 0.0138], ["C", 0.003, 0.3362, 0.0135], ["Si", 0.1672, 0.6674, 0.0539], ["Si", 0.3333, 0.9991, 0.0538], ["Si", 0.167, 0.1671, 0.0547], ["Si", 0.3336, 0.5012, 0.0545], ["Si", 0.4993, 0.8331, 0.0539], ["Si", 0.5001, 0.3335, 0.0549], ["Si", 0.6668, 0.6673, 0.0552], ["Si", 0.8333, 0.0008, 0.0544], ["Si", 0.6671, 0.1664, 0.0541], ["Si", 0.8334, 0.4996, 0.055], ["Si", 0.0007, 0.8341, 0.0548], ["Si", 0.0002, 0.3337, 0.0543], ["C", 0.1667, 0.5, 0.0679], ["C", 0.3333, 0.8333, 0.0679], ["C", 0.1667, 1.0, 0.0679], ["C", 0.3333, 0.3333, 0.0679], ["C", 0.5, 0.6667, 0.0679], ["C", 0.5, 0.1667, 0.0679], ["C", 0.6667, 0.5, 0.0679], ["C", 0.8333, 0.8333, 0.0679], ["C", 0.6667, 1.0, 0.0679], ["C", 0.8333, 0.3333, 0.0679], ["C", 0.0, 0.6667, 0.0679], ["C", 0.0, 0.1667, 0.0679], ["Si", 0.1667, 0.5, 0.1089], ["Si", 0.3333, 0.8333, 0.1089], ["Si", 0.1667, 1.0, 0.1089], ["Si", 0.3333, 0.3333, 0.1089], ["Si", 0.5, 0.6667, 0.1089], ["Si", 0.5, 0.1667, 0.1089], ["Si", 0.6667, 0.5, 0.1089], ["Si", 0.8333, 0.8333, 0.1089], ["Si", 0.6667, 1.0, 0.1089], ["Si", 0.8333, 0.3333, 0.1089], ["Si", 0.0, 0.6667, 0.1089], ["Si", 0.0, 0.1667, 0.1089], ["C", 0.1667, 0.6667, 0.1225], ["C", 0.3333, 0.0, 0.1225], ["C", 0.1667, 0.1667, 0.1225], ["C", 0.3333, 0.5, 0.1225], ["C", 0.5, 0.8333, 0.1225], ["C", 0.5, 0.3333, 0.1225], ["C", 0.6667, 0.6667, 0.1225], ["C", 0.8333, 0.0, 0.1225], ["C", 0.6667, 0.1667, 0.1225], ["C", 0.8333, 0.5, 0.1225], ["C", 0.0, 0.8333, 0.1225], ["C", 0.0, 0.3333, 0.1225], ["Si", 0.1667, 0.6667, 0.1633], ["Si", 0.3333, 0.0, 0.1633], ["Si", 0.1667, 0.1667, 0.1633], ["Si", 0.3333, 0.5, 0.1633], ["Si", 0.5, 0.8333, 0.1633], ["Si", 0.5, 0.3333, 0.1633], ["Si", 0.6667, 0.6667, 0.1633], ["Si", 0.8333, 0.0, 0.1633], ["Si", 0.6667, 0.1667, 0.1633], ["Si", 0.8333, 0.5, 0.1633], ["Si", 0.0, 0.8333, 0.1633], ["Si", 0.0, 0.3333, 0.1633], ["C", 1.0, 0.5, 0.1768], ["C", 0.1667, 0.8333, 0.1768], ["C", 0.0, 0.0, 0.1768], ["C", 0.1667, 0.3333, 0.1768], ["C", 0.3333, 0.6667, 0.1768], ["C", 0.3333, 0.1667, 0.1768], ["C", 0.5, 0.5, 0.1768], ["C", 0.6667, 0.8333, 0.1768], ["C", 0.5, 1.0, 0.1768], ["C", 0.6667, 0.3333, 0.1768], ["C", 0.8333, 0.6667, 0.1768], ["C", 0.8333, 0.1667, 0.1768], ["Si", 1.0, 0.5, 0.2177], ["Si", 0.1667, 0.8333, 0.2177], ["Si", 0.0, 0.0, 0.2177], ["Si", 0.1667, 0.3333, 0.2177], ["Si", 0.3333, 0.6667, 0.2177], ["Si", 0.3333, 0.1667, 0.2177], ["Si", 0.5, 0.5, 0.2177], ["Si", 0.6667, 0.8333, 0.2177], ["Si", 0.5, 1.0, 0.2177], ["Si", 0.6667, 0.3333, 0.2177], ["Si", 0.8333, 0.6667, 0.2177], ["Si", 0.8333, 0.1667, 0.2177], ["C", 0.1667, 0.6667, 0.2314], ["C", 0.3333, 0.0, 0.2314], ["C", 0.1667, 0.1667, 0.2314], ["C", 0.3333, 0.5, 0.2314], ["C", 0.5, 0.8333, 0.2314], ["C", 0.5, 0.3333, 0.2314], ["C", 0.6667, 0.6667, 0.2314], ["C", 0.8333, 0.0, 0.2314], ["C", 0.6667, 0.1667, 0.2314], ["C", 0.8333, 0.5, 0.2314], ["C", 0.0, 0.8333, 0.2314], ["C", 0.0, 0.3333, 0.2314], ["H", 0.1667, 0.6667, 0.2545], ["H", 0.3333, 0.0, 0.2545], ["H", 0.1667, 0.1667, 0.2545], ["H", 0.3333, 0.5, 0.2545], ["H", 0.5, 0.8333, 0.2545], ["H", 0.5, 0.3333, 0.2545], ["H", 0.6667, 0.6667, 0.2545], ["H", 0.8333, 0.0, 0.2545], ["H", 0.6667, 0.1667, 0.2545], ["H", 0.8333, 0.5, 0.2545], ["H", 0.0, 0.8333, 0.2545], ["H", 0.0, 0.3333, 0.2545], ["Ga", 0.8707, 0.4356, 0.8484], ["O", 0.1851, 0.1615, 0.7373], ["Ga", 0.3655, 0.059, 0.8728], ["N", 0.0571, 0.823, 0.8339], ["La", 0.6475, 0.3126, 0.719], ["Ga", 0.1634, 0.6668, 0.6441], ["O", 0.4428, 0.693, 0.773], ["Ga", 0.6906, 0.8115, 0.8419], ["N", 0.5397, 0.8458, 0.8453], ["O", 0.8667, 0.1174, 0.9102], ["O", 0.8562, 0.1837, 0.9635], ["Ga", 0.2066, 0.9375, 0.8074], ["N", 0.9021, 0.0244, 0.7776], ["O", 0.9994, 0.0044, 0.9657], ["O", 0.1036, 0.3978, 0.9204], ["Ga", 0.8843, 0.6795, 0.8142], ["O", 0.4366, 0.138, 0.7398], ["N", 0.9606, 0.5513, 0.7326], ["O", 0.6752, 0.8333, 0.6302], ["O", 0.484, 0.1212, 0.8415], ["O", 0.0906, 0.6372, 0.9042], ["N", 0.026, 0.0325, 0.6348], ["Ga", 0.0567, 0.4775, 0.7073], ["O", 0.3982, 0.4071, 0.9176], ["Ga", 0.1383, 0.6513, 0.9424], ["O", 0.6991, 0.4655, 0.9139], ["O", 0.3683, 0.9177, 0.8009], ["O", 0.663, 0.1744, 0.6792], ["Ga", 0.2552, 0.0162, 0.7242], ["O", 0.1628, 0.3457, 0.6264], ["Ga", 0.3159, 0.763, 0.775], ["Ga", 0.0974, 0.0873, 0.773], ["Ga", 0.824, 0.1473, 0.7738], ["O", 0.0844, 0.2899, 0.865], ["O", 0.4691, 0.4088, 0.7997], ["O", 0.7415, 0.7378, 0.8113], ["Ga", 0.2983, 0.4944, 0.9359], ["O", 0.9002, 0.7109, 0.7738], ["O", 0.669, 0.1114, 0.7981], ["Ga", 0.1966, 0.2283, 0.8828], ["O", 0.6949, 0.3699, 0.7643], ["O", 0.2736, 0.8098, 0.7396], ["O", 0.4894, 0.8767, 0.6818], ["O", 0.1195, 0.6478, 0.6824], ["Ga", 0.3021, 0.3169, 0.822], ["Ga", 0.6664, 0.5061, 0.9497], ["O", 0.9517, 0.3448, 0.7861], ["N", 0.3269, 0.6682, 0.9586], ["O", 0.1276, 0.642, 0.7881], ["O", 0.2443, 0.4327, 0.8022], ["O", 0.9973, 0.5076, 0.9647], ["O", 0.6414, 0.6578, 0.8722], ["O", 0.7935, 0.2678, 0.8703], ["O", 0.1655, 0.8273, 0.6287], ["N", 0.8713, 0.8079, 0.913], ["Ga", 0.1415, 0.4928, 0.8843], ["O", 0.4715, 0.4808, 0.624], ["O", 0.6642, 0.8303, 0.9651], ["O", 0.8643, 0.0132, 0.6874], ["N", 0.9581, 0.3162, 0.6807], ["Ga", 0.2288, 0.1157, 0.6571], ["N", 0.3451, 0.6041, 0.8942], ["O", 0.3471, 0.1673, 0.9661], ["Ga", 0.8015, 0.8224, 0.7726], ["La", 0.6426, 0.5246, 0.6586], ["Ga", 0.5148, 0.8351, 0.9466], ["Ga", 0.4797, 0.0312, 0.6663], ["Ga", 0.4559, 0.5214, 0.8822], ["O", 0.8529, 0.1911, 0.6297], ["O", 0.5893, 0.8925, 0.9094], ["Ga", 0.0393, 0.991, 0.8433], ["La", 0.5058, 0.2114, 0.7885], ["Ga", 0.0683, 0.7523, 0.7491], ["O", 0.8261, 0.748, 0.6802], ["O", 0.4352, 0.456, 0.7377], ["N", 0.0501, 0.8599, 0.7159], ["N", 0.8618, 0.9758, 0.8593], ["O", 0.3553, 0.1759, 0.6273], ["N", 0.0814, 0.5343, 0.8485], ["O", 0.3627, 0.3535, 0.8605], ["O", 0.444, 0.1501, 0.908], ["N", 0.4728, 0.6, 0.6761], ["O", 0.5126, 0.5093, 0.9664], ["Ga", 0.8826, 0.8827, 0.7118], ["O", 0.8302, 0.69, 0.6269], ["Ga", 0.5384, 0.9917, 0.8251], ["Ga", 0.8886, 0.1634, 0.8687], ["O", 0.8311, 0.486, 0.8125], ["Ga", 0.9697, 0.84, 0.9467], ["Ga", 0.0271, 0.2135, 0.6553], ["O", 0.1486, 0.1584, 0.92], ["Ga", 0.261, 0.3349, 0.7163], ["N", 0.1826, 0.1177, 0.8129], ["Ga", 0.7845, 0.6351, 0.8927], ["Ga", 0.9611, 0.6679, 0.6957], ["Ga", 0.8072, 0.1431, 0.6989], ["Ga", 0.4359, 0.7945, 0.8792], ["O", 0.1597, 0.944, 0.7695], ["O", 0.132, 0.8167, 0.9618], ["O", 0.8785, 0.6008, 0.8645], ["O", 0.3278, 0.0527, 0.6824], ["Ga", 0.836, 0.3469, 0.6526], ["O", 0.3009, 0.8607, 0.8751], ["O", 0.5198, 0.0014, 0.9627], ["Ga", 0.1004, 0.7185, 0.8643], ["N", 0.2259, 0.2765, 0.676], ["La", 0.6898, 0.2135, 0.9244], ["La", 0.4581, 0.7074, 0.7194], ["Ga", 0.0195, 0.2116, 0.9395], ["Ga", 0.3242, 0.4602, 0.6516], ["Ga", 0.4051, 0.5025, 0.7747], ["O", 0.1825, 0.3363, 0.9657], ["O", 0.2125, 0.4784, 0.7235], ["Ga", 0.8904, 0.471, 0.771], ["O", 0.6864, 0.3479, 0.6287], ["N", 0.3246, 0.6535, 0.6305], ["Ga", 0.108, 0.485, 0.8093], ["O", 0.6671, 0.3424, 0.9658], ["O", 0.814, 0.483, 0.68], ["O", 0.7665, 0.171, 0.7362], ["O", 0.7216, 0.7922, 0.736], ["O", 0.4989, 0.9921, 0.6287], ["Ga", 0.3413, 0.2156, 0.9299], ["Ga", 0.859, 0.8634, 0.6477], ["Ga", 0.7914, 0.9189, 0.9018], ["O", 0.9959, 0.5041, 0.6277], ["O", 0.1907, 0.0595, 0.8713], ["O", 0.8298, 0.6659, 0.9671], ["Ga", 0.497, 0.7606, 0.6529]]}, "structure_after_r2scan": {"lattice_angstrom": [[9.228, 5.328, 0.0], [-9.228, 5.328, 0.0], [0.0, 0.0, 46.259]], "sites_fractional": [["Si", 0.9969, 0.4994, 0.5916], ["Si", 0.1664, 0.8332, 0.5932], ["Si", 0.0076, 0.0082, 0.5949], ["Si", 0.1651, 0.3365, 0.5903], ["Si", 0.3316, 0.664, 0.5928], ["Si", 0.3375, 0.1685, 0.5921], ["Si", 0.4937, 0.4959, 0.5893], ["Si", 0.6664, 0.8333, 0.5932], ["Si", 0.4978, 0.9998, 0.5939], ["Si", 0.6688, 0.3348, 0.5927], ["Si", 0.8331, 0.6719, 0.5919], ["Si", 0.8339, 0.1693, 0.5933], ["C", 0.1658, 0.6662, 0.579], ["C", 0.3327, 0.9993, 0.5791], ["C", 0.1693, 0.1699, 0.5792], ["C", 0.3305, 0.5007, 0.5771], ["C", 0.5001, 0.8334, 0.58], ["C", 0.5027, 0.3331, 0.578], ["C", 0.664, 0.667, 0.5785], ["C", 0.8355, 0.0012, 0.5809], ["C", 0.6661, 0.1662, 0.5797], ["C", 0.833, 0.5034, 0.5788], ["C", 0.0021, 0.8387, 0.5798], ["C", 0.9973, 0.3335, 0.578], ["Si", 0.1666, 0.6665, 0.5382], ["Si", 0.3332, 0.9996, 0.5384], ["Si", 0.1667, 0.1664, 0.5382], ["Si", 0.3324, 0.5003, 0.5372], ["Si", 0.5, 0.8332, 0.5386], ["Si", 0.5008, 0.3327, 0.5377], ["Si", 0.6662, 0.667, 0.5379], ["Si", 0.8339, 0.0001, 0.5389], ["Si", 0.6664, 0.1664, 0.5386], ["Si", 0.8331, 0.5006, 0.5381], ["Si", 0.0008, 0.835, 0.5385], ["Si", 0.9991, 0.3333, 0.5377], ["C", 0.1667, 0.5, 0.5245], ["C", 0.3333, 0.8333, 0.5245], ["C", 0.1667, 1.0, 0.5245], ["C", 0.3333, 0.3333, 0.5245], ["C", 0.5, 0.6667, 0.5245], ["C", 0.5, 0.1667, 0.5245], ["C", 0.6667, 0.5, 0.5245], ["C", 0.8333, 0.8333, 0.5245], ["C", 0.6667, 1.0, 0.5245], ["C", 0.8333, 0.3333, 0.5245], ["C", 0.0, 0.6667, 0.5245], ["C", 0.0, 0.1667, 0.5245], ["Si", 0.1667, 0.5, 0.4836], ["Si", 0.3333, 0.8333, 0.4836], ["Si", 0.1667, 1.0, 0.4836], ["Si", 0.3333, 0.3333, 0.4836], ["Si", 0.5, 0.6667, 0.4836], ["Si", 0.5, 0.1667, 0.4836], ["Si", 0.6667, 0.5, 0.4836], ["Si", 0.8333, 0.8333, 0.4836], ["Si", 0.6667, 1.0, 0.4836], ["Si", 0.8333, 0.3333, 0.4836], ["Si", 0.0, 0.6667, 0.4836], ["Si", 0.0, 0.1667, 0.4836], ["C", 0.1667, 0.6667, 0.4699], ["C", 0.3333, 0.0, 0.4699], ["C", 0.1667, 0.1667, 0.4699], ["C", 0.3333, 0.5, 0.4699], ["C", 0.5, 0.8333, 0.4699], ["C", 0.5, 0.3333, 0.4699], ["C", 0.6667, 0.6667, 0.4699], ["C", 0.8333, 0.0, 0.4699], ["C", 0.6667, 0.1667, 0.4699], ["C", 0.8333, 0.5, 0.4699], ["C", 0.0, 0.8333, 0.4699], ["C", 0.0, 0.3333, 0.4699], ["Si", 0.1667, 0.6667, 0.4291], ["Si", 0.3333, 0.0, 0.4291], ["Si", 0.1667, 0.1667, 0.4291], ["Si", 0.3333, 0.5, 0.4291], ["Si", 0.5, 0.8333, 0.4291], ["Si", 0.5, 0.3333, 0.4291], ["Si", 0.6667, 0.6667, 0.4291], ["Si", 0.8333, 0.0, 0.4291], ["Si", 0.6667, 0.1667, 0.4291], ["Si", 0.8333, 0.5, 0.4291], ["Si", 0.0, 0.8333, 0.4291], ["Si", 0.0, 0.3333, 0.4291], ["C", 1.0, 0.5, 0.4156], ["C", 0.1667, 0.8333, 0.4156], ["C", 0.0, 0.0, 0.4156], ["C", 0.1667, 0.3333, 0.4156], ["C", 0.3333, 0.6667, 0.4156], ["C", 0.3333, 0.1667, 0.4156], ["C", 0.5, 0.5, 0.4156], ["C", 0.6667, 0.8333, 0.4156], ["C", 0.5, 1.0, 0.4156], ["C", 0.6667, 0.3333, 0.4156], ["C", 0.8333, 0.6667, 0.4156], ["C", 0.8333, 0.1667, 0.4156], ["Si", 1.0, 0.5, 0.3747], ["Si", 0.1667, 0.8333, 0.3747], ["Si", 0.0, 0.0, 0.3747], ["Si", 0.1667, 0.3333, 0.3747], ["Si", 0.3333, 0.6667, 0.3747], ["Si", 0.3333, 0.1667, 0.3747], ["Si", 0.5, 0.5, 0.3747], ["Si", 0.6667, 0.8333, 0.3747], ["Si", 0.5, 1.0, 0.3747], ["Si", 0.6667, 0.3333, 0.3747], ["Si", 0.8333, 0.6667, 0.3747], ["Si", 0.8333, 0.1667, 0.3747], ["C", 0.1667, 0.6667, 0.3611], ["C", 0.3333, 0.0, 0.3611], ["C", 0.1667, 0.1667, 0.3611], ["C", 0.3333, 0.5, 0.3611], ["C", 0.5, 0.8333, 0.3611], ["C", 0.5, 0.3333, 0.3611], ["C", 0.6667, 0.6667, 0.3611], ["C", 0.8333, 0.0, 0.3611], ["C", 0.6667, 0.1667, 0.3611], ["C", 0.8333, 0.5, 0.3611], ["C", 0.0, 0.8333, 0.3611], ["C", 0.0, 0.3333, 0.3611], ["H", 0.1667, 0.6667, 0.3379], ["H", 0.3333, 0.0, 0.3379], ["H", 0.1667, 0.1667, 0.3379], ["H", 0.3333, 0.5, 0.3379], ["H", 0.5, 0.8333, 0.3379], ["H", 0.5, 0.3333, 0.3379], ["H", 0.6667, 0.6667, 0.3379], ["H", 0.8333, 0.0, 0.3379], ["H", 0.6667, 0.1667, 0.3379], ["H", 0.8333, 0.5, 0.3379], ["H", 0.0, 0.8333, 0.3379], ["H", 0.0, 0.3333, 0.3379], ["Si", 0.998, 0.4978, 0.9995], ["Si", 0.1618, 0.8307, 0.9986], ["Si", 0.9987, 0.0006, 0.0009], ["Si", 0.1691, 0.3319, 0.0008], ["Si", 0.3298, 0.6631, 0.9982], ["Si", 0.3348, 0.1658, 0.0002], ["Si", 0.5016, 0.5003, 0.0014], ["Si", 0.6674, 0.8314, 1.0], ["Si", 0.5022, 0.9987, 0.9982], ["Si", 0.6654, 0.3305, 0.0015], ["Si", 0.8313, 0.6635, 0.0028], ["Si", 0.8377, 0.1681, 0.9989], ["C", 0.1659, 0.6665, 0.0124], ["C", 0.3326, 0.996, 0.012], ["C", 0.1671, 0.1649, 0.0139], ["C", 0.3339, 0.5007, 0.0132], ["C", 0.4978, 0.8303, 0.0124], ["C", 0.4996, 0.3323, 0.0144], ["C", 0.667, 0.6667, 0.0149], ["C", 0.8326, 0.0, 0.0135], ["C", 0.6677, 0.1643, 0.0127], ["C", 0.8327, 0.4972, 0.0145], ["C", 0.9995, 0.833, 0.0136], ["C", 0.0019, 0.3335, 0.0134], ["Si", 0.1671, 0.667, 0.0539], ["Si", 0.3331, 0.9985, 0.0537], ["Si", 0.1666, 0.1663, 0.0545], ["Si", 0.3334, 0.5006, 0.0543], ["Si", 0.499, 0.8325, 0.0538], ["Si", 0.4998, 0.3331, 0.0548], ["Si", 0.6666, 0.6668, 0.055], ["Si", 0.833, 0.0002, 0.0543], ["Si", 0.6668, 0.1658, 0.054], ["Si", 0.8332, 0.4991, 0.0549], ["Si", 0.0003, 0.8336, 0.0546], ["Si", 0.0, 0.3332, 0.0542], ["C", 0.1667, 0.5, 0.0679], ["C", 0.3333, 0.8333, 0.0679], ["C", 0.1667, 1.0, 0.0679], ["C", 0.3333, 0.3333, 0.0679], ["C", 0.5, 0.6667, 0.0679], ["C", 0.5, 0.1667, 0.0679], ["C", 0.6667, 0.5, 0.0679], ["C", 0.8333, 0.8333, 0.0679], ["C", 0.6667, 1.0, 0.0679], ["C", 0.8333, 0.3333, 0.0679], ["C", 0.0, 0.6667, 0.0679], ["C", 0.0, 0.1667, 0.0679], ["Si", 0.1667, 0.5, 0.1089], ["Si", 0.3333, 0.8333, 0.1089], ["Si", 0.1667, 1.0, 0.1089], ["Si", 0.3333, 0.3333, 0.1089], ["Si", 0.5, 0.6667, 0.1089], ["Si", 0.5, 0.1667, 0.1089], ["Si", 0.6667, 0.5, 0.1089], ["Si", 0.8333, 0.8333, 0.1089], ["Si", 0.6667, 1.0, 0.1089], ["Si", 0.8333, 0.3333, 0.1089], ["Si", 0.0, 0.6667, 0.1089], ["Si", 0.0, 0.1667, 0.1089], ["C", 0.1667, 0.6667, 0.1225], ["C", 0.3333, 0.0, 0.1225], ["C", 0.1667, 0.1667, 0.1225], ["C", 0.3333, 0.5, 0.1225], ["C", 0.5, 0.8333, 0.1225], ["C", 0.5, 0.3333, 0.1225], ["C", 0.6667, 0.6667, 0.1225], ["C", 0.8333, 0.0, 0.1225], ["C", 0.6667, 0.1667, 0.1225], ["C", 0.8333, 0.5, 0.1225], ["C", 0.0, 0.8333, 0.1225], ["C", 0.0, 0.3333, 0.1225], ["Si", 0.1667, 0.6667, 0.1633], ["Si", 0.3333, 0.0, 0.1633], ["Si", 0.1667, 0.1667, 0.1633], ["Si", 0.3333, 0.5, 0.1633], ["Si", 0.5, 0.8333, 0.1633], ["Si", 0.5, 0.3333, 0.1633], ["Si", 0.6667, 0.6667, 0.1633], ["Si", 0.8333, 0.0, 0.1633], ["Si", 0.6667, 0.1667, 0.1633], ["Si", 0.8333, 0.5, 0.1633], ["Si", 0.0, 0.8333, 0.1633], ["Si", 0.0, 0.3333, 0.1633], ["C", 1.0, 0.5, 0.1768], ["C", 0.1667, 0.8333, 0.1768], ["C", 0.0, 0.0, 0.1768], ["C", 0.1667, 0.3333, 0.1768], ["C", 0.3333, 0.6667, 0.1768], ["C", 0.3333, 0.1667, 0.1768], ["C", 0.5, 0.5, 0.1768], ["C", 0.6667, 0.8333, 0.1768], ["C", 0.5, 1.0, 0.1768], ["C", 0.6667, 0.3333, 0.1768], ["C", 0.8333, 0.6667, 0.1768], ["C", 0.8333, 0.1667, 0.1768], ["Si", 1.0, 0.5, 0.2177], ["Si", 0.1667, 0.8333, 0.2177], ["Si", 0.0, 0.0, 0.2177], ["Si", 0.1667, 0.3333, 0.2177], ["Si", 0.3333, 0.6667, 0.2177], ["Si", 0.3333, 0.1667, 0.2177], ["Si", 0.5, 0.5, 0.2177], ["Si", 0.6667, 0.8333, 0.2177], ["Si", 0.5, 1.0, 0.2177], ["Si", 0.6667, 0.3333, 0.2177], ["Si", 0.8333, 0.6667, 0.2177], ["Si", 0.8333, 0.1667, 0.2177], ["C", 0.1667, 0.6667, 0.2314], ["C", 0.3333, 0.0, 0.2314], ["C", 0.1667, 0.1667, 0.2314], ["C", 0.3333, 0.5, 0.2314], ["C", 0.5, 0.8333, 0.2314], ["C", 0.5, 0.3333, 0.2314], ["C", 0.6667, 0.6667, 0.2314], ["C", 0.8333, 0.0, 0.2314], ["C", 0.6667, 0.1667, 0.2314], ["C", 0.8333, 0.5, 0.2314], ["C", 0.0, 0.8333, 0.2314], ["C", 0.0, 0.3333, 0.2314], ["H", 0.1667, 0.6667, 0.2545], ["H", 0.3333, 0.0, 0.2545], ["H", 0.1667, 0.1667, 0.2545], ["H", 0.3333, 0.5, 0.2545], ["H", 0.5, 0.8333, 0.2545], ["H", 0.5, 0.3333, 0.2545], ["H", 0.6667, 0.6667, 0.2545], ["H", 0.8333, 0.0, 0.2545], ["H", 0.6667, 0.1667, 0.2545], ["H", 0.8333, 0.5, 0.2545], ["H", 0.0, 0.8333, 0.2545], ["H", 0.0, 0.3333, 0.2545], ["Ga", 0.8591, 0.4134, 0.8493], ["O", 0.1738, 0.1457, 0.7364], ["Ga", 0.3597, 0.0386, 0.8726], ["N", 0.0466, 0.7984, 0.8341], ["La", 0.6516, 0.3076, 0.7191], ["Ga", 0.1604, 0.661, 0.6439], ["O", 0.4312, 0.6628, 0.7741], ["Ga", 0.6807, 0.7869, 0.8425], ["N", 0.5263, 0.8161, 0.8448], ["O", 0.8599, 0.0982, 0.9108], ["O", 0.853, 0.1777, 0.9634], ["Ga", 0.1942, 0.9137, 0.8075], ["N", 0.892, 0.998, 0.7743], ["O", 0.9942, 0.9979, 0.9652], ["O", 0.0951, 0.3772, 0.92], ["Ga", 0.8745, 0.6547, 0.8147], ["O", 0.4286, 0.1221, 0.7368], ["N", 0.9497, 0.5326, 0.7323], ["O", 0.671, 0.8309, 0.6303], ["O", 0.4721, 0.0942, 0.8402], ["O", 0.0841, 0.6218, 0.9045], ["N", 0.0198, 0.0282, 0.6346], ["Ga", 0.0468, 0.4616, 0.707], ["O", 0.395, 0.3928, 0.9179], ["Ga", 0.1371, 0.647, 0.9425], ["O", 0.6942, 0.4505, 0.9146], ["O", 0.3492, 0.8818, 0.8017], ["O", 0.6554, 0.1639, 0.6786], ["Ga", 0.2436, 0.0149, 0.7217], ["O", 0.1604, 0.3443, 0.6258], ["Ga", 0.2966, 0.7223, 0.7773], ["Ga", 0.0884, 0.0636, 0.7726], ["Ga", 0.8121, 0.1202, 0.7728], ["O", 0.0744, 0.2643, 0.8643], ["O", 0.4546, 0.3724, 0.7985], ["O", 0.7334, 0.7152, 0.8115], ["Ga", 0.2915, 0.4818, 0.9357], ["O", 0.899, 0.6928, 0.7744], ["O", 0.649, 0.0696, 0.7957], ["Ga", 0.1877, 0.2054, 0.8824], ["O", 0.6933, 0.3437, 0.7652], ["O", 0.2614, 0.7684, 0.7414], ["O", 0.4777, 0.8659, 0.6822], ["O", 0.1125, 0.6337, 0.682], ["Ga", 0.2919, 0.2873, 0.822], ["Ga", 0.6631, 0.4976, 0.95], ["O", 0.938, 0.3128, 0.7869], ["N", 0.3228, 0.6606, 0.9581], ["O", 0.1067, 0.5997, 0.7892], ["O", 0.2327, 0.4022, 0.8025], ["O", 0.997, 0.503, 0.9646], ["O", 0.6329, 0.6348, 0.8723], ["O", 0.7833, 0.2447, 0.8707], ["O", 0.1616, 0.8211, 0.6285], ["N", 0.8678, 0.7932, 0.9126], ["Ga", 0.1326, 0.4712, 0.8846], ["O", 0.47, 0.4799, 0.6239], ["O", 0.6622, 0.8257, 0.9648], ["O", 0.8412, 0.9826, 0.6873], ["N", 0.949, 0.3003, 0.68], ["Ga", 0.2192, 0.1066, 0.6556], ["N", 0.336, 0.582, 0.894], ["O", 0.3462, 0.1612, 0.9658], ["Ga", 0.7915, 0.7949, 0.7729], ["La", 0.6396, 0.518, 0.6581], ["Ga", 0.5103, 0.8263, 0.9468], ["Ga", 0.4703, 0.0208, 0.6665], ["Ga", 0.4472, 0.4988, 0.8824], ["O", 0.8489, 0.1865, 0.6287], ["O", 0.581, 0.8721, 0.909], ["Ga", 0.028, 0.9652, 0.8442], ["La", 0.4946, 0.1777, 0.7862], ["Ga", 0.0669, 0.737, 0.7482], ["O", 0.8263, 0.7356, 0.6801], ["O", 0.4249, 0.4353, 0.7372], ["N", 0.0444, 0.8449, 0.716], ["N", 0.8504, 0.9526, 0.8597], ["O", 0.3507, 0.1731, 0.6269], ["N", 0.0702, 0.5099, 0.8492], ["O", 0.3539, 0.3317, 0.8604], ["O", 0.4401, 0.1348, 0.9073], ["N", 0.4696, 0.5934, 0.6762], ["O", 0.5116, 0.5067, 0.9661], ["Ga", 0.8697, 0.8608, 0.7129], ["O", 0.8253, 0.6887, 0.6269], ["Ga", 0.5229, 0.9604, 0.8245], ["Ga", 0.8793, 0.141, 0.8693], ["O", 0.8216, 0.4622, 0.8131], ["Ga", 0.9665, 0.832, 0.9466], ["Ga", 0.0264, 0.2122, 0.6538], ["O", 0.1452, 0.1428, 0.9199], ["Ga", 0.2536, 0.3211, 0.7153], ["N", 0.1674, 0.0895, 0.8129], ["Ga", 0.7789, 0.6182, 0.893], ["Ga", 0.9562, 0.656, 0.6949], ["Ga", 0.7975, 0.1252, 0.6975], ["Ga", 0.4275, 0.7728, 0.8794], ["O", 0.1595, 0.9285, 0.7689], ["O", 0.1303, 0.8122, 0.9617], ["O", 0.869, 0.5787, 0.865], ["O", 0.3141, 0.0408, 0.6808], ["Ga", 0.8287, 0.3355, 0.6521], ["O", 0.2944, 0.8401, 0.8748], ["O", 0.5178, 0.9952, 0.9623], ["Ga", 0.092, 0.6969, 0.8646], ["N", 0.2225, 0.2699, 0.6749], ["La", 0.6874, 0.2039, 0.9252], ["La", 0.4443, 0.6919, 0.7203], ["Ga", 0.0149, 0.1945, 0.94], ["Ga", 0.3215, 0.4567, 0.6512], ["Ga", 0.3952, 0.474, 0.7748], ["O", 0.1791, 0.328, 0.9655], ["O", 0.2035, 0.4621, 0.7223], ["Ga", 0.8917, 0.4529, 0.7718], ["O", 0.6826, 0.3433, 0.6282], ["N", 0.3223, 0.6487, 0.6305], ["Ga", 0.0926, 0.4472, 0.8111], ["O", 0.6652, 0.3357, 0.966], ["O", 0.8089, 0.4705, 0.6795], ["O", 0.7614, 0.1514, 0.7351], ["O", 0.7081, 0.7583, 0.7365], ["O", 0.4938, 0.9877, 0.6287], ["Ga", 0.339, 0.202, 0.9294], ["Ga", 0.8519, 0.8628, 0.6494], ["Ga", 0.7815, 0.8998, 0.9024], ["O", 0.9929, 0.4987, 0.6276], ["O", 0.1835, 0.0374, 0.8712], ["O", 0.8271, 0.6597, 0.9669], ["Ga", 0.4935, 0.755, 0.6533]]}, "definitions": "The barrier for holes is the channel's valence edge less the insulator's, and that for electrons is the insulator's conduction edge less the channel's. By our own rule, the glass's valence edge passes over one filled level for every 20 anions, which in oxides usually puts it 0.2 to 0.7 eV under the highest, and with nitrogen can put it further. Its conduction edge passes over up to as many empty levels that are spread over fewer than ten atoms.", "run_times": ["r²SCAN and HSE06 on the channel's crystal (8 atoms): 8 s on 16 vCPUs (Intel Xeon).", "melt, quench and vibrations of the glass with PET-MAD, 6 runs (123 atoms): 1,243 to 2,451 s each on 4 vCPUs (AMD EPYC, Intel Xeon).", "r²SCAN relaxation of the glass in the DFT code, 6 runs (123 atoms): 199 to 1,903 s each on 16 vCPUs (AMD EPYC, Intel Xeon).", "levels of the glass in the DFT code, once with HSE06 and twice with dielectric-dependent PBE0, 6 runs (123 atoms): 546 to 1,422 s each on 16 vCPUs (AMD EPYC, Intel Xeon).", "melt and quench of the insulator on the channel with PET-MAD, 10 runs (297 atoms): 758 to 3,439 s each on 16 vCPUs (AMD EPYC, Intel Xeon).", "r²SCAN relaxation of the stack in the DFT code, 10 runs (393 atoms): 201 to 845 s each on 16 vCPUs (AMD EPYC, Intel Xeon)."]}